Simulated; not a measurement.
{"formula": "V2(PO4)3", "space_group": "P-1", "property": "magnetic ground state among collinear orders", "method": {"name": "r²SCAN+U (U = 1 eV on V)", "program": "dft", "known_error": "On oxides and halides with a U in our tests, it told rightly whether a magnet has a net moment or is an antiferromagnet in 158 of 184, missed measured ordered moments by 0.3 μB on average, and gave an order to 10 of 11 that really have none. Its competing phases and elements may have used any of our builds. Put on one zero, their energies agreed within 0.13 meV per atom in nine of ten, but about one magnetic run in fifty ended in another state."}, "notes": ["The moments are spins alone, and a site's is that within a sphere whose radius is about 0.4 of its atom's shortest bond.", "A label such as V2 counts that element's sites, in the structure's order.", "A U can give moments to a compound with one d electron that really has none, as it does the metal SrVO₃, and VO₂, whose ions really pair.", "With a U, an order of the d orbitals can distort a crystal far more than it really does."], "caution": "Some of these results are doubtful; see the notes after them.", "structure": {"cell": {"a": 8.287, "b": 8.318, "c": 8.599, "alpha": 61.4, "beta": 61.51, "gamma": 60.28}, "sites": [["V", "2i", 0.1398, 0.1332, 0.0838], ["V", "2i", 0.3541, 0.3627, 0.4271], ["P", "2i", 0.0234, 0.4673, 0.2538], ["P", "2i", 0.2489, 0.9701, 0.751], ["P", "2i", 0.4684, 0.7507, 0.2512], ["O", "2i", 0.0087, 0.3636, 0.9224], ["O", "2i", 0.0917, 0.9044, 0.7712], ["O", "2i", 0.0993, 0.2742, 0.2169], ["O", "2i", 0.162, 0.5298, 0.5808], ["O", "2i", 0.1869, 0.4676, 0.2921], ["O", "2i", 0.1931, 0.9919, 0.9403], ["O", "2i", 0.2318, 0.1651, 0.5984], ["O", "2i", 0.2684, 0.9108, 0.235], ["O", "2i", 0.3735, 0.1846, 0.925], ["O", "2i", 0.4476, 0.8127, 0.7163], ["O", "2i", 0.4763, 0.5586, 0.2648], ["O", "2i", 0.488, 0.7434, 0.423]], "relaxed_in": "r²SCAN+U (U = 1 eV on V)", "starting_structure": "a calculated one from the Materials Project"}, "values": {"magnetic_order": "ferromagnetic", "kind_of_order_is_decided_in_this_method": false, "net_moment_μB_per_formula_unit": 1.0, "magnetisation_T": 0.054, "site_moments_μB": {"V2": 0.8, "V1": 0.03, "O5": -0.03}, "list_of_orders_from_another_structure_or_filling": [{"order": "parallel spins", "energy_meV_per_magnetic_atom": 0}, {"order": "spins opposed in none of the V–V pairs at 4.96 Å and all at 5.99 Å", "energy_meV_per_magnetic_atom": 0.4}, {"order": "spins opposed in 1/3 of the V–V pairs at 4.96 Å and all at 5.99 Å", "energy_meV_per_magnetic_atom": 0.5}, {"order": "spins opposed in 1/3 of the V–V pairs at 4.96 Å and none at 5.99 Å", "energy_meV_per_magnetic_atom": 2.0}, {"order": "spins opposed in all of the V–V pairs at 4.96 Å and all at 5.99 Å", "energy_meV_per_magnetic_atom": 5.1}]}, "ground_state": {"method": "r²SCAN+U", "program": "dft", "energy_above_hull_meV_per_atom": 25}, "notes_on_the_results": {"notes": ["Opposed spins lay about as low or lower in the rougher runs, and that order may not have been relaxed in the structure by which parallel spins then gained, so the kind of order isn't decided.", "By their coarse meshes of k-points, the list's energies can be several meV off.", "The runs in the list of orders had another structure, spin state or filling of the orbitals than the ground state, so their energies don't measure the coupling of its spins.", "The crystal's relaxation began in space group R-3c with 34 atoms in the primitive cell, and didn't keep that symmetry.", "This is the lowest state found from nine collinear starts. The list's distances and energies, per magnetic atom, are from rougher runs with fewer k-points, on the structure to which parallel spins first relaxed. With the two compared states relaxed and with the full k-points, the best other state (spins opposed in 1/3 of the pairs at 4.96 Å and all at 5.99 Å) lies 1.3 meV per magnetic atom higher. The list leaves out further states, from +3.9 up. The atoms that count as magnetic here are half of the V.", "Parallel spins gain 58 meV per magnetic atom by a distortion that changes the crystal's symmetry, to which an opposed order led, and the comparison allows for that.", "The electrons with a U may settle in several states, and this is the lowest that a search found in this cell. The orbitals with a U have less symmetry than the starting structure, and the atoms were free to follow."]}}